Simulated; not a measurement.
{"formula": "ZrS3", "space_group": "P2_1/m", "property": "a calculation that gave no result", "of": {"calculation": "a search for hops in a learned potential", "settings": {"ion": "S", "by": "vacancy", "charge": 0}}, "method": {"name": "a search for hops in a learned potential, for the crystal as relaxed in r²SCAN+rVV10", "program": "UPET 0.3.1, and the DFT code"}, "notes": ["The remaining notes are on the crystal's structure and ground state.", "The gap in r²SCAN+rVV10 is typically 20 to 30% too narrow, by our tests."], "structure": {"cell": {"a": 5.147, "b": 3.637, "c": 9.014, "beta": 97.38}, "sites": [["Zr", "2e", 0.2153, 0.25, 0.3453], ["S", "2e", 0.0274, 0.25, 0.8285], ["S", "2e", 0.626, 0.25, 0.8317], ["S", "2e", 0.7375, 0.25, 0.4456]], "relaxed_in": "r²SCAN+rVV10", "starting_structure": "a calculated one from the Materials Project"}, "ground_state": {"method": "r²SCAN+rVV10", "program": "dft", "energy_above_hull_meV_per_atom": 0, "magnetic_order": "none"}, "notes_on_the_results": {"notes": ["No barrier is given for S by vacancies in a neutral cell, since the search in the learned potential failed to reach the saddle of a hop that may decide the barrier, and a second search, in PET-OMat, gave no sound path either. So DFT had no sound path to calculate. The search ran in the learned potential PET-MAD, in a supercell of 48 atoms that repeats every 9.8 Å, with the crystal's lattice held. The vacancy and its saddles were then relaxed again in a cell of 288 atoms (18.9 Å), whose energies are given. The potential has no notion of charge. The vacancy is split, with one S between two empty sites, S1 and S2, that lie 2.07 Å apart (that S has 2 Zr at 2.46 Å and 12 S at 3.52 to 4.08 Å). It is 2.14 eV higher at S3. A plain vacancy at S1 or S2 isn't stable. Energies are counted from the vacancy's lowest form. The vacancy's lowest hops are one from the split form on S1/S2 to the split form on S1/S2, in which 3 atoms move together, by 3.64, 1.00 and 1.00 Å, with its saddle at 1.94 eV; one from the split form on S1/S2 to the split form on S1/S2, in which 3 atoms move together, by 3.63, 1.00 and 1.00 Å, at 2.00 eV; one from the split form on S1/S2 to the split form on S1/S2, in which 3 atoms move together, by 3.08, 1.07 and 1.00 Å, at 2.14 eV; one from the split form on S1/S2 to the split form on S1/S2, in which 3 atoms move together, by 3.90, 1.07 and 1.07 Å, at 2.61 eV in the smaller cell; one from the split form on S1/S2 to the split form on S1/S2, in which 4 atoms move together, by 3.64, 3.08, 1.07 and 1.00 Å, at 2.90 eV. A saddle that is given only for the smaller cell couldn't be followed into the larger. Of 35 candidate hops, 16 were followed to a saddle, and 6 of those proved to be several hops in a row. As the potential relaxes them, without DFT, the hops that it followed to a saddle cross the crystal along b at 1.94 eV, which is at best an upper limit. That figure doesn't count as a value. Halfway along, and roughly relaxed by the potential in the smaller cell, one hop whose saddle wasn't reached lies at 1.88 eV. The search broke down there, so that is no result. Its band had its highest image at 5.93 eV when given up, which is no result either. The search was then repeated with PET-OMat as the potential. As the potential relaxes them, without DFT, the hops that it followed to a saddle cross the crystal along b at 1.73 eV, which is at best an upper limit. That figure doesn't count as a value. Halfway along, and roughly relaxed by the potential in the smaller cell, one hop whose saddle wasn't reached lies at 1.72 eV. The search broke down there, so that is no result. Its band had its highest image at 3.56 eV when given up, which is no result either. Every barrier, place, length and energy here, but the perfect crystal's, comes from structures that the learned potential relaxed and DFT didn't. Fixed settings of the search for hops, unless a run says otherwise: BFGS relaxes the defect's forms to 0.015 eV/Å or for 150 steps, whichever comes first. A band starts with 5 to 9 images between its ends, and has springs of 1 eV/Å² and the improved tangent. FIRE moves it to 0.3 eV/Å or for 25 steps, and then, with its top image climbing and looser limits for the others, to 0.04 eV/Å or for 80 steps. A band that passes a resting place is split there. A top image that hasn't settled is then moved on its own, by BFGS. A hop is given up if its ends relax to other places, if over 0.12 eV/Å is left on its top image, or if an atom jumps over 2.2 Å between images. In a larger cell BFGS relaxes each form and saddle to 0.01 eV/Å or for 110 steps, with a saddle kept from moving along its band. Any band still running 120 minutes into the search is stopped, and so is any relaxation at 180 minutes. Within one search, any second potential only recalculates the energies, with no atom moved, and its figures aren't given here.", "In hindsight, the atoms don't move in step in the hops whose moves are 3.08, 1.07 and 1.00 Å; and 3.64, 3.08, 1.07 and 1.00 Å, though they're said to move together. At the top of each path, at least one of them has under a third of the fastest one's pace, for the length of its move."]}, "run_times": {"this_calculation": ["The learned potential PET-MAD, relaxations and nudged elastic bands for a vacancy's hops (47 atoms, at least 16 paths, minima and saddles relaxed again with 287 atoms): 33 min on 16 vCPUs (Intel Xeon).", "The learned potential PET-OMat, relaxations and nudged elastic bands for a vacancy's hops (47 atoms, at least 18 paths, minima and saddles relaxed again with 287 atoms): 40 min on 16 vCPUs (Intel Xeon).", "Together these used 19 vCPU-hours."]}}